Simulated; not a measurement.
{"formula": "SrSbF7", "space_group": "P-1", "property": "large polarons", "method": {"name": "r²SCAN, by Fröhlich's model and Feynman's solution of it, from the band masses, the Born charges and the vibrations at Γ", "program": "dft", "known_error": "In our tests on six simple semiconductors and halides, the electrons' coupling lay within 20% of the value that follows from measurements in five (listed by Devreese, arXiv:cond-mat/0004497) and was half of it in CuCl (whose measured phonon we took from memory), and holes, edges of d or f bands and compounds of Pb, Bi or Po weren't tested."}, "notes": ["Spin–orbit coupling is left out. Where an edge is made of the levels of Sb, other than s levels, it can change that carrier's mass severalfold, and the other values change with the mass.", "Masses are in electron masses, at the polar phonons' energy from each band edge, and α is the Fröhlich coupling. The model leaves out short-range forces, which can trap a carrier whatever its α.", "Here k is in the reciprocal vectors of the cell that is given.", "The remaining notes are on the crystal's structure and ground state.", "The gap of a halide in r²SCAN is typically 25 to 35% too narrow, by our tests."], "caution": "Some of these results are doubtful; see the notes after them.", "values": {"electron_frohlich_coupling": 5.64, "electron_polaron_binding_meV": null, "electron_polaron_mass_m_e": null, "hole_frohlich_coupling": null, "hole_polaron_binding_meV": null, "hole_polaron_mass_m_e": null, "mean_longitudinal_polar_phonon_meV": 38}, "structure": {"cell": {"a": 4.716, "b": 7.368, "c": 8.068, "alpha": 104.03, "beta": 83.98, "gamma": 98.64}, "sites": [["Sr", "2i", 0.2423, 0.3234, 0.3459], ["Sb", "2i", 0.3296, 0.1828, 0.8203], ["F", "2i", 0.0947, -0.0506, 0.8206], ["F", "2i", 0.1923, 0.1822, 0.6064], ["F", "2i", 0.0365, 0.3173, 0.9388], ["F", "2i", 0.2547, 0.6005, 0.5808], ["F", "2i", 0.4266, 0.5914, 0.1969], ["F", "2i", 0.5377, 0.8074, 0.9631], ["F", "2i", 0.6191, 1.0373, 0.705]], "relaxed_in": "r²SCAN", "starting_structure": "a guess, made by putting other elements into another crystal's structure, and relaxing or resizing it with learned potentials"}, "ground_state": {"method": "r²SCAN", "program": "dft", "energy_above_hull_meV_per_atom": 0, "magnetic_order": "none"}, "notes_on_the_results": {"notes": ["ε∞ is 2.08 and ε₀ is 5.44, and 1/ε∞ − 1/ε₀, as a mean over directions, is 0.296. The longitudinal polar modes that screen most lie between 16 and 86 meV. One mean stands for them only roughly.", "Electrons, at Γ: the conductivity mass is 0.91, and α uses ⟨√m⟩² = 0.92. Summed over the polar modes, α is 5.64, and with a mean phonon of 38 meV the length √(ħ/2mω) is 10.5 Å. The polaron is bound by 235 meV, and its mass is 5.0. The polaron's binding and mass count as no value, since so strongly coupled a carrier may well trap itself and hop, which a large polaron's model doesn't describe.", "Holes, at the zone-boundary point k = (0, 0, 0.5): the conductivity mass is 2.4, and α uses ⟨√m⟩² = 7.7. Summed over the polar modes, α is 16.10, and with a mean phonon of 38 meV the length √(ħ/2mω) is 3.6 Å. The polaron is bound by 1160 meV, and its mass is 15000. With the band's anisotropy, the coupling is taken to add to the polaron's mass as α = 24.29 would in a round band. By direction and band, the masses run from about 1.0 to 160 or more, so one mass stands for them only roughly. The polaron's binding and mass are unsure, since so strongly coupled a carrier may well trap itself and hop, which a large polaron's model doesn't describe. None of these numbers for the holes counts as a value, since in some directions their band turns back short of the energy at which its mass is fitted, which can make the conductivity mass several times too light.", "The remaining notes are on the crystal's structure and ground state.", "The crystal's relaxation moved far from the starting structure."]}, "run_times": {"this_property": ["r²SCAN DFPT Γ-point phonons, permittivity and Born charges with their ground state (18 atoms, 36 k-points, further k-points of its own for the field's response): 85 s on 16 vCPUs (Intel Xeon).", "r²SCAN single point with band energies, 2 runs (18 atoms, 36 k-points, bands at 189 k-points): 9 to 13 s each on 16 vCPUs.", "Together these used 29 vCPU-minutes."]}}